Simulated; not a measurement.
{"formula": "Ti2SnC", "space_group": "P6_3/mmc", "property": "the elastic constants, and the bulk, shear and Young's moduli", "method": {"name": "small strains, starting from the crystal as relaxed in PBEsol", "program": "our DFT code", "run_in": "PBEsol", "as_run": ["Our DFT code strained the relaxed crystal, in PBEsol."], "in_general": "The cell is strained slightly along each independent direction, its atoms are relaxed, and the elastic constants are read from the stresses, in the ground state's own method and magnetic order. The moduli are Hill's means for a dense polycrystal at 0 K. They say how a perfect crystal gives at first, and nothing of when it yields or breaks. Our DFT code, VASP or ABINIT gives the forces and stresses, and our own scripts fit the constants to them. Outside our DFT code they also relax the atoms, and they correct VASP's stress for its cutoff."}, "notes": ["Our DFT code strained the relaxed crystal, in PBEsol."], "values": {"bulk_modulus_in_GPa": 149, "shear_modulus_in_GPa": 101, "Young's_modulus_in_GPa": 248}, "structure": {"cell": {"a": 3.138, "c": 13.646}, "sites": [["Ti", "4f", "1/3", "2/3", 0.581], ["Sn", "2c", "1/3", "2/3", 0.25], ["C", "2a", 0, 0, 0]], "relaxed_in": "PBEsol", "starting_structure": "a calculated one from the Materials Project"}, "notes_on_the_results": {"notes": ["Elastic constants in GPa (atoms relaxed under strains of about 2%, x along a and y in the plane of a and b): C₁₁ = 282, C₁₂ = 87.4, C₁₃ = 80.2, C₃₃ = 278, C₄₄ = 105.", "A polycrystal, by Hill's mean: bulk modulus 149 GPa, shear modulus 101 GPa, Young's modulus 248 GPa, Poisson's ratio 0.22."]}, "run_times": {"this_calculation": ["Our DFT code, PBEsol relaxation in a fixed cell for the elastic constants, 4 runs (8 atoms, 2,420 k-points): from 7 s (3 steps) to 40 s (5 steps) on 16 vCPUs (AMD EPYC), summing to 92 s."]}}